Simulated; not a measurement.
{"formula": "MgGaF5", "space_group": "C222_1", "property": "surface energy and band edges", "of": {"face": "(0 1 0)", "termination": "2 F, with Mg at 0.12 Å beneath it as cut"}, "method": {"name": "r²SCAN on a slab, with HSE06 for the band edges that are marked so", "program": "dft", "known_error": "In our tests on ten faces, ionisation energies were on average 0.4 eV off in HSE06 and 0.8 in r²SCAN, and up to 1.1 and 1.7 too low (MgO), and seven faces' affinities 0.3 and 0.4 eV off on average, and up to 0.9 and 1.2; the surface energy is untested."}, "notes": ["The band edges are the crystal's own, and leave out the face's states in the gap.", "The cut breaks 18.4 Mg–F (2.06 Å) bonds per nm², for the two new faces together.", "The slab is bare and stoichiometric. A learned potential (PET-OMat) chose its cut and starting positions, from which r²SCAN relaxed it, with its middle held. A reconstruction may have been missed.", "The remaining notes are on the crystal's structure and ground state.", "The gap of a halide in r²SCAN is typically 25 to 35% too narrow, by our tests."], "caution": "Some of these results are doubtful; see the notes after them.", "structure": {"cell": {"a": 4.744, "b": 14.141, "c": 4.575}, "sites": [["Mg", "4b", 0, 0.1887, 0.25], ["Ga", "4b", 0, 0.4083, 0.25], ["F", "4a", 0.6626, 0, 0], ["F", "8c", 0.1716, 0.3026, 0.0338], ["F", "8c", 0.1953, 0.1018, 0.9973]], "relaxed_in": "r²SCAN", "starting_structure": "a calculated one, made by putting other elements into a structure from the Materials Project or the Crystallography Open Database and relaxing it with the learned potential PET-OMat", "slab": {"atoms": 42, "thickness_A": 21.2, "surface_cell": {"a": 4.57, "b": 4.74, "gamma": 90.0}}}, "values": {"surface_energy_J_per_m2": 0.85, "ionisation_energy_eV": 8.28, "electron_affinity_eV": 1.46, "ionisation_energy_hse06_eV": 9.42, "electron_affinity_hse06_eV": 1.09, "gap_at_face_eV": 6.6, "empty_surface_states_below_conduction_bottom_eV": 0.22, "tensile_surface_stress_averaged_over_directions_N_per_m": -1.3, "outer_atoms_move_out_from_slab_middle_A": {"F": -0.08}}, "ground_state": {"method": "r²SCAN", "program": "dft", "energy_above_hull_meV_per_atom": 17, "magnetic_order": "none"}, "notes_on_the_results": {"notes": ["The gap is wider than any in our tests, so the band edges may be off by more than in those.", "Another cut of this face gives 0.86 J/m²."]}, "run_times": {"this_property": ["The learned potential PET-OMat, first guess at the structure, which DFT may not use (14 atoms): 9 s on 4 vCPUs (AMD EPYC).", "The learned potential PET-OMat, screening and relaxations of candidate slabs, 3 runs (at most 128 atoms): from 2.0 min (1 face) to 11 min (15 faces) on 16 vCPUs (AMD EPYC), summing to 17 min.", "r²SCAN relaxation in a fixed cell, 8 runs (cell with vacuum): from 12 s (28 atoms, 16 k-points, 6 steps) to 1.7 min (140 atoms, 8 k-points, 6 steps) on 16 vCPUs, summing to 5.3 min.", "r²SCAN single point, 8 runs (cell with vacuum): from 12 s (84 atoms, 3 k-points) to 2.1 min (140 atoms, 10 k-points) on 16 vCPUs, summing to 4.7 min.", "r²SCAN single point, 7 runs: from 9 s (14 atoms, 80 k-points) to 22 s (28 atoms, 60 k-points) on 4 vCPUs, summing to 1.7 min.", "r²SCAN single point with band energies, 4 runs (cell with vacuum): from 22 s (42 atoms, 25 k-points, bands at 28 k-points) to 3.0 min (140 atoms, 10 k-points, bands at 18 k-points) on 16 vCPUs, summing to 5.2 min.", "r²SCAN single point with band energies, 2 runs (14 atoms, bands at 1 k-point): 7 s (36 k-points) and 8 s (60 k-points) on 4 vCPUs (Intel Xeon).", "HSE06 single point, 5 runs: from 8 s (14 atoms, 36 k-points) to 92 s (84 atoms, 3 k-points, cell with vacuum) on 16 vCPUs (AMD EPYC), summing to 3.4 min.", "Together these used 9.5 vCPU-hours.", "These runs were for 4 cuts of its faces together."]}}